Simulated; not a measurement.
{"formula": "YCu3Mn4O12", "space_group": "Im-3", "property": "relaxed structure and formation energy", "method": {"name": "r²SCAN", "program": "dft", "known_error": "On oxides and halides in our tests, it missed measured formation enthalpies by 0.07 eV per atom and volumes by 1% on average. Its competing phases and elements may have used any of our builds. Put on one zero, their energies agreed within 0.13 meV per atom in nine of ten, but about one magnetic run in fifty ended in another state."}, "notes": ["A learned potential took the relaxation's first steps, and DFT finished it. No distortion of lower symmetry was looked for, except any that an order of spins or orbitals brings, so the crystal may be unstable against one.", "The hull is built from a list of measured and predicted phases of these elements, in the same method. Most of those were relaxed by a learned potential and then loosely by DFT, which in a few left the potential's cell as it was.", "In our tests the cohesive energies of 22 transition metals missed by 0.4 eV per atom on average, and a compound carries its elements' errors in proportion.", "The states at the Fermi level are averaged over about 0.1 eV.", "r²SCAN binds monovalent Cu in oxides too weakly against divalent Cu and the metal, by about 0.1 eV for each Cu atom in our test against measurement. So it makes Cu₂O unstable against CuO and Cu, though the real one is stable.", "Without a U, r²SCAN can turn an insulating oxide or halide with moments into a metal.", "r²SCAN can give a metal moments that are too large, or that the real one lacks, and can choose the wrong order."], "structure": {"cell": {"a": 7.234}, "sites": [["Y", "2a", 0, 0, 0], ["Cu", "6b", 0, 0.5, 0.5], ["Mn", "8c", 0.25, 0.25, 0.25], ["O", "24g", 0, 0.178, 0.298]], "relaxed_in": "r²SCAN", "before_relaxation": {"source": "a measured one from the Crystallography Open Database", "space_group": "Im-3", "cell": {"a": 7.254}, "sites": [["Y", "2a", 0, 0, 0], ["Cu", "6b", 0, 0.5, 0.5], ["Mn", "8c", 0.25, 0.25, 0.25], ["O", "24g", 0, 0.1799, 0.3005]]}}, "values": {"formation_energy_eV_per_atom": -1.922, "energy_above_hull_meV_per_atom": 4, "cohesive_energy_eV_per_atom": 5.06, "band_gap_eV": 0.0, "states_at_fermi_level_per_eV_per_atom": 0.2, "unenhanced_sommerfeld_coefficient_mJ_per_K2_per_mol_of_atoms": 0.48, "density_g_per_cm3": 6.07, "volume_Å3_per_atom": 9.46, "magnetic_order": "ferrimagnetic", "kind_of_order_is_decided_in_this_method": true, "net_moment_μB_per_formula_unit": 10.0, "dimensions_of_bonding": 3, "is_polar": false, "nearest_neighbours_Å": {"Mn–O": 1.91, "Cu–O": 1.95, "Y–O": 2.51}, "neighbours": {"Y": "12 O at 2.51 Å [YO₁₂ icosahedron]", "Cu": "8 O (4 at 1.95 and 4 at 2.75 Å) [CuO₄ square, angles 83 to 97°; 4 more O at 3.17 Å]", "Mn": "6 O at 1.91 Å [MnO₆ octahedron]", "O": "2 Mn at 1.91 Å, 2 Cu at 1.95 and 2.75 Å and 1 Y at 2.51 Å"}, "shortest_distances_of_other_pairs_Å": {"Y–Mn": 3.13, "Cu–Mn": 3.13, "Y–Cu": 3.62, "Cu–Cu": 3.62, "Mn–Mn": 3.62}, "lowest_mixture_of_other_formulas": [{"formula": "YMn2O5", "space_group": "Pbam", "share_of_atoms": 0.4, "formation_energy_eV_per_atom": -2.731, "structure_is_from": "the Materials Project"}, {"formula": "CuO", "space_group": "C2/c", "share_of_atoms": 0.3, "formation_energy_eV_per_atom": -0.771, "structure_is_from": "the Materials Project"}, {"formula": "MnO2", "space_group": "P4_2/mnm", "share_of_atoms": 0.3, "formation_energy_eV_per_atom": -2.008, "structure_is_from": "the Materials Project"}], "energy_above_that_mixture_meV_per_atom": 4}, "measured": ["Measured at an unlisted temperature: a = 7.254 Å (Collomb et al., Journal of Magnetism and Magnetic Materials, 1983; COD 1008219). The relaxed volume is 0.8% smaller. In the measured cell, the relaxed fractional coordinates put every atom within 0.03 Å of its measured place.", "Measured: saturation moment per atom 0.47 μB (distorted perovskite, NaMn7O12 type, 4.2 K, magnetisation isotherms).", "Measured: saturation moment per atom 0.47 μB.", "Measured: volume 9.54 Å³/atom (diffraction)."], "notes_on_the_results": {"notes": ["Through its 12 O, Y shares faces with 8 Mn, edges with 6 Cu, and corners with 12 Cu. Through its 8 O, Cu shares edges with 2 Y, 4 Cu and 8 Mn, and corners with 4 Y. Through its 6 O, Mn shares faces with 2 Y, edges with 6 Cu, and corners with 6 Mn (Mn–O–Mn 142°).", "The formation energy is relative to hcp Y (ferromagnetic in r²SCAN, unlike the real metal; the moments lower that metal by about 40 meV per Y atom), fcc Cu, antiferromagnetic δ-Mn (lower in r²SCAN than its usual form) and O₂ molecules.", "No other structure of this formula was found to lie lower.", "The relaxed crystal is itself among the listed phases, and the Materials Project or the COD lists a sample in its space group."]}, "run_times": {"relaxation_and_ground_state": ["r²SCAN single point, 4 runs (20 atoms): from 10 s (6×6×6 k-mesh, light settings) to 23 s (6×6×6 k-mesh, spin-polarised, light settings) on 4 vCPUs (AMD EPYC), summing to 69 s.", "r²SCAN single point, 14 runs (spin-polarised): from 8 s (20 atoms, 6×6×6 k-mesh, light settings) to 54 s (40 atoms, 108 k-points, light settings) on 16 vCPUs (AMD EPYC), summing to 5.4 min.", "r²SCAN relaxation, 2 runs (20 atoms, 6×6×6 k-mesh, spin-polarised): 13 s (5 steps) and 17 s (6 steps) on 16 vCPUs (AMD EPYC).", "r²SCAN single point with band energies, 3 runs (20 atoms, 8×8×8 k-mesh, spin-polarised): from 11 s (bands at 14 k-points) to 17 s (bands at 90 k-points) on 16 vCPUs (AMD EPYC), summing to 43 s.", "Together these used 1.8 vCPU-hours."]}}